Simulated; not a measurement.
{"material": "amorphous Zn₄₆In₂₀Ga₁₇Si₁₇ oxide", "nominal_atomic_percent": {"Ga": 7.22, "In": 8.49, "O": 57.54, "Si": 7.22, "Zn": 19.53}, "how_its_cells_were_made": "The learned potential PET-MAD-S 1.6 cooled 6 melts of about 102 atoms (starting temperature 2900 to 3500 K) at 63 to 77 K/ps, with its pressure corrected to DFT's, to 45% of their starting temperature, and then to 300 K in a few ps. VASP, in r²SCAN+rVV10 without spin, then relaxed each glass's atoms and volume at 0 K. Springs kept the hot anions from pairing. So fast a quench leaves more disorder than a real glass has, and the composition may really crystallise or unmix.", "cell": "Number 5 of 6. One cell's values scatter about the glass's.", "atoms_in_the_cell": {"Ga": 8, "In": 8, "O": 58, "Si": 7, "Zn": 20}, "structure": {"method": "A learned potential's quench, last relaxed in r²SCAN+rVV10 by our DFT code.", "cubic_cell_side_angstrom": 10.931, "positions_angstrom": {"Ga": [[2.67, 1.04, 4.36], [0.22, 7.21, 9.42], [5.04, 10.19, 2.24], [7.08, 0.39, 4.99], [8.01, 7.46, 8.37], [0.47, 10.56, 9.14], [5.95, 1.37, 0.24], [10.25, 0.25, 4.24]], "In": [[6.85, 4.69, 1.74], [4.65, 6.14, 4.54], [8.22, 10.41, 1.9], [4.25, 3.69, 10.05], [0.6, 3.35, 5.62], [3.28, 4.79, 1.95], [5.44, 2.4, 3.45], [0.14, 2.34, 2.33]], "O": [[6.1, 2.71, 1.51], [6.14, 9.91, 5.65], [7.67, 6.65, 1.8], [5.93, 2.42, 9.58], [3.81, 7.5, 5.83], [8.2, 8.82, 3.55], [1.41, 0.63, 1.13], [10.08, 6.38, 3.0], [0.08, 10.55, 7.29], [5.3, 5.23, 8.69], [7.48, 9.01, 9.29], [7.48, 6.35, 9.81], [5.05, 4.77, 6.06], [5.07, 4.62, 3.06], [9.78, 6.39, 8.32], [9.95, 0.69, 9.44], [3.64, 0.76, 2.6], [2.71, 5.0, 10.92], [6.94, 6.45, 7.05], [8.5, 4.1, 2.75], [10.51, 3.21, 0.64], [6.39, 0.29, 3.13], [1.9, 6.84, 8.68], [2.26, 2.93, 2.06], [3.78, 1.95, 0.19], [9.63, 9.12, 1.13], [6.4, 8.86, 1.71], [0.04, 9.6, 4.5], [8.91, 5.12, 5.11], [5.18, 10.64, 0.43], [6.8, 2.23, 5.0], [10.83, 6.32, 0.04], [0.54, 8.95, 9.98], [5.48, 5.19, 0.24], [1.84, 2.08, 6.6], [1.38, 8.48, 2.38], [3.01, 6.51, 3.1], [7.68, 1.22, 8.0], [3.29, 3.51, 8.29], [6.31, 7.25, 4.05], [9.78, 3.05, 6.77], [8.42, 3.34, 9.51], [3.97, 9.0, 3.19], [6.98, 3.74, 7.42], [8.88, 0.43, 5.47], [0.64, 3.92, 8.96], [3.76, 2.49, 4.65], [2.98, 10.58, 5.46], [5.03, 7.51, 9.8], [2.01, 4.87, 6.11], [7.76, 0.74, 0.2], [9.57, 0.88, 2.66], [10.87, 3.98, 3.75], [0.31, 7.29, 5.71], [2.07, 0.48, 8.93], [0.84, 1.45, 4.17], [3.44, 7.97, 0.86], [8.74, 8.22, 6.73]], "Si": [[5.91, 6.18, 9.92], [6.07, 5.12, 7.25], [2.77, 1.49, 1.36], [7.15, 7.84, 2.78], [2.92, 8.02, 2.35], [9.56, 4.98, 3.59], [7.25, 2.64, 8.63]], "Zn": [[0.69, 4.56, 10.84], [2.04, 0.14, 6.99], [4.34, 9.26, 5.28], [8.16, 3.35, 5.68], [0.1, 7.88, 3.74], [8.21, 10.7, 9.37], [3.52, 3.38, 6.34], [9.56, 7.17, 1.19], [7.33, 8.41, 5.45], [2.03, 5.02, 8.1], [5.97, 9.02, 10.57], [10.44, 9.07, 6.26], [9.58, 1.08, 7.27], [9.75, 4.32, 8.49], [0.56, 9.67, 1.03], [3.08, 7.14, 10.17], [2.08, 6.87, 6.07], [9.63, 6.43, 6.31], [1.7, 2.32, 8.62], [9.31, 2.04, 10.73]]}}, "density": {"method": "The volume that VASP's r²SCAN+rVV10 gave after the learned potential's quench.", "known_error": "It was 4% from the measured density (root mean square) in 45 oxide glasses and dense films.", "g_per_cm3": 4.97}, "thermal_conductivity": {"method": "Calculated by the harmonic theory of Allen and Feldman, in r²SCAN+rVV10 without spin, by our plane-wave PAW DFT code. That relaxed the cell's atoms again at its volume, to 0.003 eV/Å, and found its force constants by perturbation theory, at 500 eV and Γ. They were interpolated to 4×4×4 wavevectors, with the long-ranged forces of the Born charges. A mode's diffusivity sums its couplings to the others by the heat flux, and we gave that sum's delta function a Gaussian's standard deviation of 1 meV, which is four spacings of the lower half of the modes. The modes have Bose–Einstein statistics, and the structure is frozen at every temperature. Anharmonicity, the long free paths of sound waves, any electrons' heat and a film's interfaces are left out.", "known_error": "It usually reads low, and it failed its check on films. For about 55 bulk oxide glasses at room temperature, it gave a median 0.8 of the measured value, and 0.65 to 1.1 for eight in ten. About a quarter of those were measured as diffusivities, which we multiplied by our own heat capacities. For 19 oxide and nitride films the median was 0.8 too, but that range was 0.5 to 1.6, and it predicted the changes between one laboratory's films no better than assuming none. In–Zn and In–Ga–Zn oxides read 0.45 to 0.75, and no oxide of Hf or Zr could be checked. Other temperatures are nearly unchecked, and the cold values can be much lower still, as Si₃N₄'s was at 100 K.", "at_300_k_w_per_m_k": 0.63, "along_x_y_and_z_at_300_k_w_per_m_k": [0.62, 0.673, 0.598], "by_temperature_w_per_m_k": {"100 K": 0.387, "150 K": 0.49, "200 K": 0.555, "250 K": 0.599, "300 K": 0.63, "400 K": 0.669, "500 K": 0.691, "600 K": 0.704}}, "dielectric_response": {"method": "Perturbation theory in r²SCAN+rVV10 by our DFT code, on a shifted 2×2×2 mesh, with the ions' part from the harmonic modes at Γ. One soft mode can dominate that part in a cell.", "known_error": "These weren't themselves checked against measurements. In 356 oxide cells both constants were a median 2% above those of a method in VASP, whose static constant erred by about 25% against measured oxides. That one was 1.6 to 1.8 times too high for five of nine films with much La or Zr, and only 0.4 to 0.6 of the four highest measured constants, those of Nb₂O₅, SrTa₂O₆, LaLuO₃ and a bismuth borate.", "electronic_dielectric_constant": 3.52, "static_dielectric_constant": 10.9, "mean_born_charges_e": {"Ga": 2.82, "In": 3.14, "O": -1.91, "Si": 3.14, "Zn": 2.06}}, "run_times": ["r²SCAN+rVV10 relaxation, perturbation theory with a field and Allen–Feldman sums in our DFT code (101 atoms): 797 s on 16 vCPUs (AMD EPYC)."]}